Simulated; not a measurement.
{"formula": "Ho3Au3Sb4", "space_group": "I-43d", "property": "Bader charges", "method": {"name": "r²SCAN, with Bader's analysis of the density", "program": "our DFT code", "known_error": "In our tests on ten compounds of lanthanides with 4f in the core, our DFT code's charge on the lanthanide was 0.03 to 0.08 e higher than VASP's, and no other element's differed by more."}, "notes": ["A Bader charge is not an oxidation state: in a salt it's usually smaller, and in an alloy it also counts how the atoms share the space.", "Our own script averages the atoms' charges, and gives any maximum of the density on a bond between two like atoms of a non-metal or metalloid to those atoms.", "The values leave out spin–orbit coupling.", "The remaining notes are on the crystal's structure and ground state.", "Ho is calculated as trivalent, with its 4f electrons held in the core, so their moment and levels are left out. Its PAW file is pslibrary's, regenerated with an added f projector that was set by agreement with VASP.", "The ground state's values with spin–orbit coupling are our DFT code's without it, plus the changes that VASP finds in r²SCAN, since our DFT code can't add it with our PAW files that hold 4f electrons in the core."], "caution": "The crystal's structure or ground state is in some doubt; see the notes after the results.", "values": {"mean_charges_e": {"Ho": 1.72, "Au": -1.19, "Sb": -0.4}, "mean_basin_volumes_Å3": {"Ho": 16.9, "Au": 24.8, "Sb": 28.5}}, "structure": {"cell": {"a": 9.854}, "sites": [["Ho", "12a", 0.375, 0, 0.25], ["Au", "12b", 0.875, 0, 0.25], ["Sb", "16c", 0.0878, 0.0878, 0.0878]], "relaxed_in": "r²SCAN", "starting_structure": "a calculated one from the Materials Project"}, "ground_state": {"method": "r²SCAN", "program": "our DFT code", "energy_above_hull_meV_per_atom": 0, "magnetic_order_without_4f_moments": "none"}, "notes_on_the_results": {"notes": ["The remaining notes are on the crystal's structure and ground state.", "Without spin–orbit coupling, a narrow gap in r²SCAN of a compound of Sb, Te, Hg or Tl can be too wide as well as too narrow."]}, "run_times": {"this_property": ["Our DFT code, r²SCAN single point with Bader charges (20 atoms, 5×5×5 k-mesh): 60 s on 4 vCPUs (AMD EPYC)."]}}